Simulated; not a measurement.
{"formula": "La2CuGe3", "space_group": "P-6m2", "property": "Bader charges", "method": {"name": "r²SCAN, with Bader's analysis of the density", "program": "our DFT code", "known_error": "In our tests on over 100 crystals, our DFT code's and VASP's mean charges of an element differed by 0.01 e in the median, and by about 0.3 e at most, in perchlorates, where our DFT code's match a calculation with all the electrons."}, "notes": ["Sites are numbered by element in the order of the structure's list, and are given only where an element's atoms differ by 0.05 e or more.", "A Bader charge is not an oxidation state: in a salt it's usually smaller, and in an alloy it also counts how the atoms share the space.", "Our own script averages the atoms' charges, and gives any maximum of the density on a bond between two like atoms of a non-metal or metalloid to those atoms.", "Electrons between the atoms, as in an electride, count as an atom's unless the density has a maximum there."], "structure": {"cell": {"a": 4.305, "c": 8.569}, "sites": [["La", "2g", 0, 0, 0.2409], ["Cu", "1c", "1/3", "2/3", 0], ["Ge", "1d", "1/3", "2/3", 0.5], ["Ge", "1e", "2/3", "1/3", 0], ["Ge", "1f", "2/3", "1/3", 0.5]], "relaxed_in": "r²SCAN", "starting_structure": "a calculated one, made by putting other elements into a structure from the Materials Project or the Crystallography Open Database and relaxing it with the learned potential PET-OMat"}, "values": {"mean_charges_e": {"La": 1.51, "Cu": -0.48, "Ge": -0.85}, "charges_of_unlike_sites_e": {"Ge1": -0.72, "Ge2": -1.12, "Ge3": -0.69}, "mean_basin_volumes_Å3": {"La": 23.1, "Cu": 18.5, "Ge": 24.3}}, "ground_state": {"method": "r²SCAN", "program": "our DFT code", "energy_above_hull_meV_per_atom": 72, "magnetic_order": "none"}, "notes_on_the_results": {"notes": ["The remaining notes are on the crystal's structure and ground state.", "The crystal lies 72 meV per atom above another structure of this formula, one from Alexandria in space group Fmmm."]}, "run_times": {"this_property": ["Our DFT code, r²SCAN single point with Bader charges (6 atoms, 864 k-points): 32 s on 4 vCPUs (Intel Xeon)."]}}